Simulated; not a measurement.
{"formula": "ScTiNi2Sn2", "space_group": "R3m", "property": "surface energy and work function", "of": {"face": "(1 0 -1 1)", "terminations": ["half a plane of Ni, with Sc at 0.46 Å beneath it as cut", "half a plane of Ni, with Sn at 0.43 Å beneath it as cut"]}, "method": {"name": "r²SCAN on a slab", "program": "dft", "known_error": "In our r²SCAN tests, work functions were 0.2 eV too low on average and up to 0.7 (37 faces of 16 crystals), and five elements' mean surface energies within 21% of measurement; compounds' are untested."}, "notes": ["The slab has no spin, so any moment that Ni would take up at the face is left out.", "The surface stress is rough: in our test on one face of a metal, it went from 0.8 to 1.9 N/m with the mesh and the thickness.", "The cut leaves half of one plane on each side, and a face that ends in a whole plane can have very different values.", "The slab's two sides differ, so its energy and stress are their means, and any pair of numbers is in the order of the terminations.", "The slab is bare and stoichiometric. A learned potential (PET-OMat) chose its cut and starting positions, from which r²SCAN relaxed it, with its middle held. A reconstruction may have been missed, and no other thickness was tried.", "The values leave out spin–orbit coupling."], "structure": {"cell": {"a": 4.242, "c": 20.988}, "sites": [["Sc", "3a", 0, 0, 0], ["Ti", "3a", 0, 0, 0.4977], ["Ni", "3a", 0, 0, 0.1266], ["Ni", "3a", 0, 0, 0.6196], ["Sn", "3a", 0, 0, 0.2464], ["Sn", "3a", 0, 0, 0.7512]], "relaxed_in": "r²SCAN", "starting_structure": "a calculated one from the Materials Project", "slab": {"atoms": 48, "thickness_A": 14.5, "surface_cell": {"a": 7.41, "b": 8.48, "gamma": 73.4}}}, "values": {"mean_surface_energy_J_per_m2": 1.8, "work_function_eV": [3.18, 4.14], "mean_tensile_surface_stress_averaged_over_directions_N_per_m": 0.8, "outer_atoms_move_out_from_slab_middle_A": [{"Ni": -0.35}, {"Ni": -0.16}]}, "ground_state": {"method": "r²SCAN", "program": "dft", "energy_above_hull_meV_per_atom": 6, "magnetic_order": "none"}, "notes_on_the_results": {"notes": ["The cut breaks 10.0 Ni–Sn (2.51 to 2.60 Å), 10.0 Sc–Sn (3.02 to 3.05 Å), 6.6 Ti–Sn (2.97 to 2.99 Å), 5.0 Sc–Ni (2.64 to 2.66 Å) and 5.0 Ti–Ni (2.57 Å) bonds per nm², for the two new faces together.", "Another cut of this face gives 1.84 J/m², as the mean of its two sides."]}, "run_times": {"this_property": ["The learned potential PET-OMat, first guess at the structure, which DFT may not use (6 atoms): 11 s on 4 vCPUs (AMD EPYC).", "The learned potential PET-OMat, screening and relaxations of candidate slabs, 3 runs (at most 112 atoms): from 53 s (1 face) to 2.6 min (13 faces) on 16 vCPUs (AMD EPYC), summing to 4.6 min.", "r²SCAN relaxation in a fixed cell (12 atoms, 81 k-points, cell with vacuum, 5 steps): 26 s on 4 vCPUs (Intel Xeon 6975P-C).", "r²SCAN relaxation in a fixed cell (30 atoms, 45 k-points, cell with vacuum, 4 steps): 5 s on one H100 GPU.", "r²SCAN single point, 3 runs: from 38 s (12 atoms, 169 k-points, cell with vacuum) to 3.8 min (6 atoms, 1,976 k-points) on 4 vCPUs (Intel Xeon), summing to 5.7 min.", "r²SCAN single point (30 atoms, 104 k-points, cell with vacuum): 5 s on one H100 GPU.", "r²SCAN relaxation in a fixed cell, 2 runs (cell with vacuum): 77 s (24 atoms, 45 k-points, 5 steps) and 1.8 min (48 atoms, 25 k-points, 7 steps) on 16 vCPUs.", "r²SCAN single point, 3 runs: from 48 s (12 atoms, 1,008 k-points) to 2.6 min (48 atoms, 56 k-points, cell with vacuum) on 16 vCPUs, summing to 5.7 min.", "r²SCAN single point (6 atoms, 1,872 k-points): 4.3 min on 4 vCPUs (Intel Xeon).", "Together these used 4.3 vCPU-hours and 11 s of an H100.", "These runs were for 4 cuts of its faces together."]}}